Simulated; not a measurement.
{"capacitor": "A film of tetragonal (P4mm) PbTiO₃ (001), 17 cation planes thick, ending in TiO₂, at the polar bulk's lattice, on SrO-ended SrRuO₃(001) and under Ir(001)", "model": "It's a periodic stack at 0 K, which starts as one domain with abrupt, coherent interfaces, though the search may move their outermost anions. The two electrodes' slabs touch across the cell's boundary, which shorts the capacitor. The cell's area is 15.0 Å², each plane has 1 of the film's cations, and the electrodes are strained onto it. All but three planes at each face of the film move sideways as one, so in its middle the octahedra can't tilt, nor the film polarise in its plane. Each electrode is centred on the fourfold axis of a simple perovskite's cell, and the stack is held to whatever symmetry it has.", "method": "Plane-wave PAW DFT in VASP 6.6.1 at 520 eV, with 6 irreducible k-points, Gaussian smearing of 0.15 eV and no spin. For each face the learned potential PET-MAD proposed structures, from the registries that keep a simple perovskite's fourfold axis, at one orientation of the electrode. PET-MAD alone chose the two electrodes' registry on each other. The whole stack's atoms and its third cell vector were then relaxed in r²SCAN+rVV10, with PET-MAD proposing the steps. Every other method is a single point on that structure. A barrier is the distance from the Fermi level to the film's band edge, extrapolated to its outermost cations along the straight line of the electrostatic potential at its middle's atoms, whose slope is the field. In a polar (001) fluorite that line is fitted with a tail from each face, which falls to 31% a plane, so its field is the one that the middle would have without the faces' distortions. r²SCAN+rVV10's edges are those of a crystal that repeats the film's middle, on a Γ-centred mesh and without spin–orbit coupling. Each other method's edges are those, moved by its difference from r²SCAN+rVV10 in the bulk. r²SCAN+rVV10, PBEsol, LDA and RPBE, whose gaps are too small, are each self-consistent in the whole stack, as is TASK, whose gap is wider. The values with HSE06's edges keep r²SCAN+rVV10's potential and Fermi level in the stack. HSE06's shift of the bulk's edges is calculated with the PAW file Pb_d, and everything else with Pb_d_GW. The polarisation is the Berry phase of the crystal that repeats the middle, and the displacement field adds the electrons' response to the film's field, by PBEsol's optical permittivity. A layer's offset is null where it lacks a fifth or more of the bulk's anions. A contact is a pair within 1.2 times the sum of its covalent radii, and isn't a bond where anions lie between two metals.", "known_errors": "These ideal interfaces miss our marks against measured ones, which are rough, oxidised and full of defects. Our 52 barriers with HSE06's edges are a mean of 0.6 eV (28%) off, counting three that we couldn't calculate as wholly wrong, and their changes between electrodes 0.47 eV (94%), with 71% of signs right. In GaN the Fermi level always came out too near the valence band, by up to 1.2 eV. In our own tests, HSE06 in the whole stack differed from its edges alone by a mean of 0.15 eV, and by up to 0.7 (25%). An electrode twice as thick moved two stacks' barriers by up to 0.07 eV (3%), and Quantum ESPRESSO matched VASP's PBEsol barriers to a mean of 0.01 eV (under 1%). The barriers' changes on switching also miss our mark. Eight are a mean of 0.7 eV (130%) from measured ones, which is worse than guessing no change. SrRuO₃'s screening length on BaTiO₃ is 2.1 and 3.4 times two measured ones. An electrode twice as thick moved two stacks' changes by 0.05 eV (14 and 10%). Faces of nearly the same energy can have very different barriers, and the search can miss a lower one. Between HfO₂, Hf₀.₅Zr₀.₅O₂ and ZrO₂ on one electrode, beyond the usual shift between those films, 30% of the barriers differed by over 0.25 eV (14% of their mean), and the worst by 2.5 eV, which can reverse the change on switching. So such a difference may come from the face that was found, and not from the film or electrode.", "numerical_checks": {"polarised_upwards": "The relaxation took 27 DFT points, and left a largest force of 0.013 eV/Å. A single point with spin ended with moments of up to 1.58 µB, on Ru, and an energy 0.778 eV a cell lower. A finer k-mesh moves PBEsol's barriers by up to 0.074 eV (4.4% of its gap), and the voltage across the film from 0.674 to 0.641 V (by 5%). Spin moves r²SCAN+rVV10's barriers by up to 0.004 eV (0.2% of its gap), and the voltage across the film from 0.853 to 0.852 V (by 0%).", "polarised_downwards": "The relaxation took 12 DFT points, and left a largest force of 0.008 eV/Å. A single point with spin ended with moments of up to 1.58 µB, on Ru, and an energy 0.785 eV a cell lower. A finer k-mesh moves PBEsol's barriers by up to 0.066 eV (3.9% of its gap), and the voltage across the film from 0.714 to 0.692 V (by 3%). Spin moves r²SCAN+rVV10's barriers by up to 0.003 eV (0.2% of its gap), and the voltage across the film from 0.905 to 0.905 V (by 0%)."}, "doubts": ["Some of these results are doubtful; see the notes after them."], "the_film's_bulk": {"lattice": "stress-free", "atoms_in_its_cell": 5, "that_cell's_r²SCAN+rVV10_edges_A": [3.879, 3.879, 4.179], "angles_deg": [90.0, 90.0, 90.0], "gaps_eV": {"r²SCAN+rVV10": 2.04, "PBEsol": 1.7, "LDA": 1.64, "RPBE": 1.78, "TASK": 2.55, "HSE06": 2.94}, "the_polar_phase's_r²SCAN+rVV10_polarisation_across_the_film_uC_per_cm2": 91.8, "its_PBEsol_optical_permittivity": 6.77}, "the_bottom_electrode": {"crystal": "cubic perovskite SrRuO₃", "face": "SrO-ended SrRuO₃(001)", "r²SCAN+rVV10_bulk_a_b_c_A": [3.919, 3.919, 3.919], "principal_strains_to_fit_the_film_percent": [-1.0, -1.0], "atomic_planes": 7, "atoms_in_its_first_plane": {"Sr": 1, "O": 1}}, "the_top_electrode": {"crystal": "fcc Ir", "face": "Ir(001)", "r²SCAN+rVV10_bulk_a_b_c_A": [3.847, 3.847, 3.847], "principal_strains_to_fit_the_film_percent": [0.8, 0.8], "atomic_planes": 5, "atoms_in_its_first_plane": {"Ir": 2}}, "polarised_upwards": {"outcome": "Its polarisation reversed.", "between_the_outermost_cation_planes_A": 32.73, "barriers_at_the_bottom_and_top_eV": {"HSE06's edges on r²SCAN+rVV10's line-up": {"for_electrons": [1.04], "for_holes": [1.85]}, "r²SCAN+rVV10": {"for_electrons": [-0.33, 0.52], "for_holes": [2.33, 1.47]}, "PBEsol": {"for_electrons": [-0.31, 0.37], "for_holes": [1.95, 1.28]}, "LDA": {"for_electrons": [-0.3, 0.33], "for_holes": [1.89, 1.26]}, "RPBE": {"for_electrons": [-0.31, 0.4], "for_holes": [2.04, 1.33]}, "TASK": {"for_electrons": [-0.36, 0.68], "for_holes": [2.87, 1.82]}, "PBEsol_on_a_finer_k-mesh": {"for_electrons": [-0.23, 0.41], "for_holes": [1.88, 1.24]}, "r²SCAN+rVV10_with_spin": {"for_electrons": [-0.33, 0.52], "for_holes": [2.32, 1.47]}}, "r²SCAN+rVV10_in_the_middle": {"upward_polarisation_of_its_structure_at_no_field_uC_per_cm2": -76.8, "upward_displacement_field_uC_per_cm2": -75.3, "strain_across_the_film_percent": -1.9}, "r²SCAN+rVV10_cation_planes_from_the_bottom": {"height_A": [0.0, 1.91, 4.05, 5.97, 8.12, 10.05, 12.21, 14.15, 16.31, 18.25, 20.41, 22.35, 24.51, 26.45, 28.62, 30.55, 32.73], "cations'_offset_above_their_layer's_anions_A": [-0.2, -0.32, -0.26, -0.35, -0.28, -0.36, -0.28, -0.37, -0.28, -0.37, -0.28, -0.37, -0.28, -0.37, -0.28, -0.37, -0.23], "that_offset_in_the_bulk_A": [0.34, 0.47, 0.34, 0.47, 0.34, 0.47, 0.34, 0.47, 0.34, 0.47, 0.34, 0.47, 0.34, 0.47, 0.34, 0.47, 0.34], "states_at_the_Fermi_level_per_eV_and_cation": [0.37, 0.0054, 0.45, 0.004, 0.23, 0.0021, 0.059, 0.0006, 0.0047, 9.1e-05, 0.00019, 2.9e-05, 0.00018, 0.0003, 0.0044, 0.0049, 0.14], "cations'_mean_Bader_charge_e": [2.26, 1.42, 2.29, 1.43, 2.3, 1.43, 2.3, 1.43, 2.3, 1.43, 2.3, 1.43, 2.3, 1.43, 2.3, 1.44, 2.2]}, "r²SCAN+rVV10_interfaces": {"bottom": {"outermost_cations_to_the_electrode's_first_plane_A": 1.94, "that_plane's_buckling_A": 0.29, "outermost_non-metals'_heights_beyond_those_cations_A": {"O": [-0.2, -0.2]}, "contacts_from_the_film_to_the_electrode": [{"pair": "Ti–O", "per_nm2": 6.6, "shortest_and_mean_A": [1.8, 1.8]}, {"pair": "O–Sr", "per_nm2": 26.6, "shortest_and_mean_A": [3.0, 3.0]}, {"pair": "Ti–Sr", "per_nm2": 26.6, "shortest_and_mean_A": [3.45, 3.45]}, {"pair": "Pb–Sr", "per_nm2": 6.6, "shortest_and_mean_A": [4.0, 4.0]}], "the_film_is_reconstructed_here": "Its atoms under the outermost cations lie up to 0.6 Å from the bulk's sites.", "Bader_charge_of_the_electrode's_nearer_half_e_per_nm2": -0.18, "outermost_non-metals'_mean_Bader_charges_e": {"O": -1.29}, "search": "Of 2 structures relaxed on PET-MAD, no other was distinct and low enough to try in DFT."}, "top": {"outermost_cations_to_the_electrode's_first_plane_A": 2.27, "that_plane's_buckling_A": 0.0, "outermost_non-metals'_heights_beyond_those_cations_A": {"O": [0.23, 0.23]}, "contacts_from_the_film_to_the_electrode": [{"pair": "O–Ir", "per_nm2": 13.3, "shortest_and_mean_A": [2.04, 2.04]}, {"pair": "Ti–Ir", "per_nm2": 26.6, "shortest_and_mean_A": [2.99, 2.99]}], "the_film_is_reconstructed_here": "Its atoms under the outermost cations lie up to 0.5 Å from the bulk's sites.", "Bader_charge_of_the_electrode's_nearer_half_e_per_nm2": 1.77, "outermost_non-metals'_mean_Bader_charges_e": {"O": -1.11}, "search": "Of 4 structures relaxed on PET-MAD, no other was distinct and low enough to try in DFT."}}, "r²SCAN+rVV10_structure": {"formula": "Ti9O36Pb8Ir10Sr4Ru3", "cell_A": [[3.879, 0.0, 0.0], [0.0, 3.879, 0.0], [0.0, 0.0, 59.396]], "atoms_x_y_z_A": "Sr 0.00 0.00 -13.93; O 1.94 1.94 -13.92; Ru 1.94 1.94 -11.99; O 0.00 1.94 -11.92; O 1.94 0.00 -11.92; Sr 0.00 0.00 -9.95; O 1.94 1.94 -9.88; Ru 1.94 1.94 -7.92; O 0.00 1.94 -7.87; O 1.94 0.00 -7.87; Sr 0.00 0.00 -5.96; O 1.94 1.94 -5.86; Ru 1.94 1.94 -3.89; O 0.00 1.94 -3.78; O 1.94 0.00 -3.78; Sr 0.00 0.00 -2.09; O 1.94 1.94 -1.80; Ti 1.94 1.94 0.00; O 1.94 0.00 0.20; O 0.00 1.94 0.20; Pb 0.00 0.00 1.91; O 1.94 1.94 2.23; Ti 1.94 1.94 4.05; O 1.94 0.00 4.31; O 0.00 1.94 4.31; Pb 0.00 0.00 5.97; O 1.94 1.94 6.32; Ti 1.94 1.94 8.12; O 1.94 0.00 8.39; O 0.00 1.94 8.39; Pb 0.00 0.00 10.05; O 1.94 1.94 10.41; Ti 1.94 1.94 12.21; O 1.94 0.00 12.49; O 0.00 1.94 12.49; Pb 0.00 0.00 14.15; O 1.94 1.94 14.51; Ti 1.94 1.94 16.31; O 1.94 0.00 16.59; O 0.00 1.94 16.59; Pb 0.00 0.00 18.25; O 1.94 1.94 18.61; Ti 1.94 1.94 20.41; O 1.94 0.00 20.69; O 0.00 1.94 20.69; Pb 0.00 0.00 22.35; O 1.94 1.94 22.72; Ti 1.94 1.94 24.51; O 1.94 0.00 24.80; O 0.00 1.94 24.80; Pb 0.00 0.00 26.45; O 1.94 1.94 26.82; Ti 1.94 1.94 28.62; O 1.94 0.00 28.90; O 0.00 1.94 28.90; Pb 0.00 0.00 30.55; O 1.94 1.94 30.92; Ti 1.94 1.94 32.73; O 1.94 0.00 32.96; O 0.00 1.94 32.96; Ir 1.94 0.00 35.00; Ir 0.00 1.94 35.00; Ir 0.00 0.00 36.83; Ir 1.94 1.94 36.87; Ir 1.94 0.00 38.77; Ir 0.00 1.94 38.77; Ir 0.00 0.00 40.72; Ir 1.94 1.94 40.74; Ir 1.94 0.00 42.52; Ir 0.00 1.94 42.52"}}, "polarised_downwards": {"outcome": "It stays polar, with 85% of the bulk's polarisation across its middle.", "between_the_outermost_cation_planes_A": 32.8, "barriers_at_the_bottom_and_top_eV": {"HSE06's edges on r²SCAN+rVV10's line-up": {"for_electrons": [1.07], "for_holes": [1.83]}, "r²SCAN+rVV10": {"for_electrons": [-0.36, 0.55], "for_holes": [2.36, 1.45]}, "PBEsol": {"for_electrons": [-0.33, 0.39], "for_holes": [1.98, 1.27]}, "LDA": {"for_electrons": [-0.32, 0.35], "for_holes": [1.92, 1.24]}, "RPBE": {"for_electrons": [-0.33, 0.43], "for_holes": [2.07, 1.31]}, "TASK": {"for_electrons": [-0.39, 0.71], "for_holes": [2.9, 1.8]}, "PBEsol_on_a_finer_k-mesh": {"for_electrons": [-0.26, 0.43], "for_holes": [1.91, 1.22]}, "r²SCAN+rVV10_with_spin": {"for_electrons": [-0.35, 0.55], "for_holes": [2.35, 1.45]}}, "r²SCAN+rVV10_in_the_middle": {"upward_polarisation_of_its_structure_at_no_field_uC_per_cm2": -78.3, "upward_displacement_field_uC_per_cm2": -76.7, "strain_across_the_film_percent": -1.6}, "r²SCAN+rVV10_cation_planes_from_the_bottom": {"height_A": [0.0, 1.91, 4.05, 5.97, 8.12, 10.05, 12.23, 14.17, 16.34, 18.28, 20.45, 22.39, 24.56, 26.5, 28.68, 30.62, 32.8], "cations'_offset_above_their_layer's_anions_A": [-0.2, -0.32, -0.26, -0.35, -0.28, -0.38, -0.29, -0.38, -0.29, -0.38, -0.29, -0.38, -0.29, -0.38, -0.29, -0.37, -0.24], "that_offset_in_the_bulk_A": [-0.34, -0.47, -0.34, -0.47, -0.34, -0.47, -0.34, -0.47, -0.34, -0.47, -0.34, -0.47, -0.34, -0.47, -0.34, -0.47, -0.34], "states_at_the_Fermi_level_per_eV_and_cation": [0.37, 0.0056, 0.48, 0.0043, 0.27, 0.0024, 0.066, 0.00068, 0.0052, 0.0001, 0.00013, 2.9e-05, 0.00016, 0.00028, 0.004, 0.0048, 0.14], "cations'_mean_Bader_charge_e": [2.26, 1.42, 2.28, 1.43, 2.29, 1.43, 2.3, 1.43, 2.3, 1.43, 2.3, 1.43, 2.3, 1.43, 2.3, 1.44, 2.2]}, "r²SCAN+rVV10_interfaces": {"bottom": {"outermost_cations_to_the_electrode's_first_plane_A": 1.94, "that_plane's_buckling_A": 0.29, "outermost_non-metals'_heights_beyond_those_cations_A": {"O": [-0.2, -0.2]}, "contacts_from_the_film_to_the_electrode": [{"pair": "Ti–O", "per_nm2": 6.6, "shortest_and_mean_A": [1.8, 1.8]}, {"pair": "O–Sr", "per_nm2": 26.6, "shortest_and_mean_A": [3.0, 3.0]}, {"pair": "Ti–Sr", "per_nm2": 26.6, "shortest_and_mean_A": [3.44, 3.44]}, {"pair": "Pb–Sr", "per_nm2": 6.6, "shortest_and_mean_A": [4.0, 4.0]}], "Bader_charge_of_the_electrode's_nearer_half_e_per_nm2": -0.2, "outermost_non-metals'_mean_Bader_charges_e": {"O": -1.29}, "search": "Of 2 structures relaxed on PET-MAD, no other was distinct and low enough to try in DFT."}, "top": {"outermost_cations_to_the_electrode's_first_plane_A": 2.28, "that_plane's_buckling_A": 0.0, "outermost_non-metals'_heights_beyond_those_cations_A": {"O": [0.24, 0.24]}, "contacts_from_the_film_to_the_electrode": [{"pair": "O–Ir", "per_nm2": 13.3, "shortest_and_mean_A": [2.04, 2.04]}, {"pair": "Ti–Ir", "per_nm2": 26.6, "shortest_and_mean_A": [2.99, 2.99]}], "Bader_charge_of_the_electrode's_nearer_half_e_per_nm2": 1.8, "outermost_non-metals'_mean_Bader_charges_e": {"O": -1.11}, "search": "Of 4 structures relaxed on PET-MAD, no other was distinct and low enough to try in DFT."}}, "r²SCAN+rVV10_structure": {"formula": "Ti9O36Pb8Sr4Ru3Ir10", "cell_A": [[3.879, 0.0, 0.0], [0.0, 3.879, 0.0], [0.0, 0.0, 59.44]], "atoms_x_y_z_A": "Sr 0.00 0.00 -13.92; O 1.94 1.94 -13.90; Ru 1.94 1.94 -11.98; O 0.00 1.94 -11.91; O 1.94 0.00 -11.91; Sr 0.00 0.00 -9.93; O 1.94 1.94 -9.87; Ru 1.94 1.94 -7.91; O 0.00 1.94 -7.87; O 1.94 0.00 -7.87; Sr 0.00 0.00 -5.95; O 1.94 1.94 -5.86; Ru 1.94 1.94 -3.89; O 0.00 1.94 -3.78; O 1.94 0.00 -3.78; Sr 0.00 0.00 -2.08; O 1.94 1.94 -1.80; Ti 1.94 1.94 0.00; O 1.94 0.00 0.20; O 0.00 1.94 0.20; Pb 0.00 0.00 1.91; O 1.94 1.94 2.23; Ti 1.94 1.94 4.05; O 1.94 0.00 4.31; O 0.00 1.94 4.31; Pb 0.00 0.00 5.97; O 1.94 1.94 6.32; Ti 1.94 1.94 8.12; O 1.94 0.00 8.40; O 0.00 1.94 8.40; Pb 0.00 0.00 10.05; O 1.94 1.94 10.43; Ti 1.94 1.94 12.23; O 1.94 0.00 12.51; O 0.00 1.94 12.51; Pb 0.00 0.00 14.17; O 1.94 1.94 14.54; Ti 1.94 1.94 16.34; O 1.94 0.00 16.62; O 0.00 1.94 16.62; Pb 0.00 0.00 18.28; O 1.94 1.94 18.66; Ti 1.94 1.94 20.45; O 1.94 0.00 20.74; O 0.00 1.94 20.74; Pb 0.00 0.00 22.39; O 1.94 1.94 22.77; Ti 1.94 1.94 24.56; O 1.94 0.00 24.85; O 0.00 1.94 24.85; Pb 0.00 0.00 26.50; O 1.94 1.94 26.88; Ti 1.94 1.94 28.68; O 1.94 0.00 28.97; O 0.00 1.94 28.97; Pb 0.00 0.00 30.62; O 1.94 1.94 30.99; Ti 1.94 1.94 32.80; O 1.94 0.00 33.03; O 0.00 1.94 33.03; Ir 1.94 0.00 35.07; Ir 0.00 1.94 35.07; Ir 0.00 0.00 36.91; Ir 1.94 1.94 36.95; Ir 1.94 0.00 38.84; Ir 0.00 1.94 38.84; Ir 0.00 0.00 40.79; Ir 1.94 1.94 40.81; Ir 1.94 0.00 42.59; Ir 0.00 1.94 42.59"}}, "notes_on_the_results": {"doubts": ["With the film polarised upwards, it didn't keep its starting state throughout. Its polarisation reversed.", "With the film polarised upwards, in r²SCAN+rVV10 a band edge at a face is past the Fermi level, so carriers have spilled into the film. ", "With the film polarised downwards, in r²SCAN+rVV10 a band edge at a face is past the Fermi level, so carriers have spilled into the film. "]}, "run_times": ["r²SCAN+rVV10 relaxation of the film's bulk crystal in VASP (5 atoms): 538 s on 32 vCPUs (AMD EPYC).", "r²SCAN+rVV10, PBEsol, LDA, RPBE, TASK band edges of the film's bulk crystal in VASP (5 atoms): 48 s on 32 vCPUs (AMD EPYC).", "r²SCAN+rVV10, HSE06 band edges of the film's bulk crystal in VASP (5 atoms): 689 s on 32 vCPUs (AMD EPYC).", "r²SCAN+rVV10 Berry phases and PBEsol optical permittivity of the film's bulk crystal in VASP (5 atoms): 880 s on 32 vCPUs (AMD EPYC).", "r²SCAN+rVV10 relaxation of an electrode's bulk crystal in VASP, 2 runs (4 to 5 atoms): 359 to 482 s each on 16 vCPUs (AMD EPYC).", "search for an interface's structure with the learned potential PET-MAD, 4 runs (28 to 35 atoms): 31 to 52 s each on 8 vCPUs (AMD EPYC).", "search for the contact between two electrodes with the learned potential PET-MAD (27 atoms): 92 s on 32 vCPUs (AMD EPYC).", "first relaxation of a capacitor with the learned potential PET-MAD, 2 runs (70 atoms): 22 s each on 8 vCPUs (AMD EPYC).", "r²SCAN+rVV10 relaxation of a capacitor in VASP, with steps from PET-MAD, 7 runs (70 atoms): 1,005 to 3,389 s each on 32 vCPUs (AMD EPYC, Intel Xeon).", "r²SCAN+rVV10 single point of a capacitor in VASP, with Bader charges by critic2, 4 runs (70 atoms): 677 to 1,146 s each on 32 vCPUs (AMD EPYC, Intel Xeon).", "PBEsol, LDA, RPBE single points of a capacitor in VASP, 2 runs (70 atoms): 652 to 944 s each on 32 vCPUs (AMD EPYC).", "PBEsol single point of a capacitor in VASP, 2 runs (70 atoms): 602 to 749 s each on 32 vCPUs (AMD EPYC, Intel Xeon).", "r²SCAN+rVV10 single point of a capacitor with spin in VASP, 2 runs (70 atoms): 1,768 to 2,631 s each on 32 vCPUs (AMD EPYC, Intel Xeon).", "TASK single point of a capacitor in VASP, 2 runs (70 atoms): 783 to 842 s each on 32 vCPUs (AMD EPYC).", "r²SCAN+rVV10 band edges and Berry phase of a crystal that repeats the film's middle in VASP, 2 runs (5 atoms): 96 to 138 s each on 32 vCPUs (AMD EPYC, Intel Xeon)."]}